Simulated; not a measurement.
{"formula": "MoSeS", "space_group": "R3m", "property": "second-order optical susceptibility", "method": {"name": "r²SCAN perturbation theory to third order, for the electrons at low frequency with the ions held, on the structure from r²SCAN+rVV10", "program": "The DFT code, with our own scripts for the figures over directions", "known_error": "In our tests on CdTe, ZnGeP₂, GaAs and ZnO, whose gaps in r²SCAN are under 1.5 eV, the largest entries were 1.2, 1.2, 1.35 and 3.2 times those measured with infrared light (ZnO's by Zu et al., arXiv:2304.14532), and a smaller entry was far rougher."}, "notes": ["The response has local fields but no excitons, and keeps r²SCAN's own gap, which is about 1.1 eV on its k-mesh, though a mesh can miss the band edges.", "d is half of χ⁽²⁾, in Voigt's notation with x along a and z along c. Symmetry, and Kleinman's at low frequency, gives the entries that aren't listed, and all change sign in the inverted crystal.", "A powder's d is Kurtz and Perry's root mean square over orientations, which ignores phase matching. The largest d is a size, without its sign."], "caution": "The crystal's structure or ground state is in some doubt; see the notes after the results.", "structure": {"cell": {"a": 3.24, "c": 19.014}, "sites": [["Mo", "3a", 0, 0, 0], ["Se", "3a", 0, 0, 0.4223], ["S", "3a", 0, 0, 0.2534]], "relaxed_in": "r²SCAN+rVV10", "starting_structure": "a calculated one from the Open Quantum Materials Database"}, "values": {"powder_d_pm_per_V": 14.0, "largest_d_with_pump_and_harmonic_polarised_alike_pm_per_V": 33.5, "light_polarised_for_that_d": "along c", "d_pm_per_V": {"d33": 33.5, "d22": -1.33, "d31": -1.05}, "refractive_indices_for_light_polarised": {"across c": 3.955, "along c": 2.551}, "miller_ratio_pm_per_V": 0.009}, "ground_state": {"method": "r²SCAN+rVV10", "program": "dft", "energy_above_hull_meV_per_atom": 7, "magnetic_order": "none"}, "notes_on_the_results": {"notes": ["Miller's ratio is the powder's d over the cube of the mean linear susceptibility. The run bounds its own numerical error at 0.47 pm/V in an entry of d.", "The remaining notes are on the crystal's structure and ground state.", "At its size, the gap in r²SCAN+rVV10 is typically 20 to 40% too narrow, by our tests, and can be under half the real one."]}, "run_times": {"this_property": ["r²SCAN DFPT Raman tensors and χ⁽²⁾ with their ground state (3 atoms, 7×7×7 k-mesh, 9×9×9 k-mesh for the density and further k-points of its own for the field's response): 43 s on 16 vCPUs (AMD EPYC)."]}}